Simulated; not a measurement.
{"formula": "Y2Sc2Sn2C", "space_group": "I4/mmm", "property": "Mössbauer parameters", "of": {"nucleus": "119Sn"}, "method": {"name": "r²SCAN", "program": "dft", "known_error": "In our tests its isomer shifts missed 27 measured ones by 0.12 mm/s on average, and its splittings were typically a quarter off, and too large for tin(II)."}, "notes": ["The parameters are for atoms at rest. Velocities are for the γ ray of 23.87 keV. The splitting has the sign of eQVzz, for the excited level's tabulated quadrupole moment Q of −132 mb (Stone, IAEA, INDC(NDS)-0833, 2021).", "The isomer shift is against CaSnO₃ or SnO₂, from the density at the nucleus by a straight line that is fitted to the measured shifts of 27 sites. How well it ranks similar crystals hasn't been tested.", "Spin–orbit coupling is left out, which can move the gradients at and beside Sn. In our tests it moved some heavy elements' by next to nothing, and Bi's in Bi₂Se₃ by over half."], "caution": "The crystal's structure or ground state is in some doubt; see the notes after the results.", "values": {"sites": {"Sn": {"isomer_shift_mm_per_s": 1.75, "quadrupole_splitting_mm_per_s": 0.11, "Vzz_1e21_V_per_m2": -1.38, "asymmetry": 0, "Vzz_axis": "along c (towards a neighbouring Y)"}}}, "structure": {"cell": {"a": 4.529, "c": 15.731}, "sites": [["Y", "4e", 0, 0, 0.1589], ["Sc", "4c", 0, 0.5, 0], ["Sn", "4e", 0, 0, 0.3642], ["C", "2a", 0, 0, 0]], "relaxed_in": "r²SCAN", "starting_structure": "a calculated one from the Alexandria database"}, "ground_state": {"method": "r²SCAN", "program": "dft", "energy_above_hull_meV_per_atom": 0, "magnetic_order": "none"}, "notes_on_the_results": {"notes": ["By Löwdin's projections, Sn's valence shell holds 1.39 s and 3.47 p electrons, of which the p orbital along the axis of Vzz holds 1.19 electrons, and the two across it 1.14 each on average. These counts move charge from anions to cations, so they compare only between sites with like neighbours, and to about 0.03 electron. In our tests an imbalance of under 0.2 electron followed the gradient poorly. In a few test crystals an s electron was worth about +3.6 mm/s of shift, and a p electron −0.4.", "The remaining notes are on the crystal's structure and ground state.", "The ground state's bands, in r²SCAN, touch or overlap only slightly, and that functional can close a real gap."]}, "run_times": {"this_property": ["r²SCAN single point with electric field gradients (7 atoms, 2,700 k-points): 5 s on 16 vCPUs (AMD EPYC).", "r²SCAN single point with electric field gradients (7 atoms, 1,125 k-points): 16 s on 4 vCPUs (AMD EPYC).", "r²SCAN single point (7 atoms, 576 k-points): 14 s on 4 vCPUs (AMD EPYC).", "Together these used 3.3 vCPU-minutes."]}}